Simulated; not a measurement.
{"subject": "2H-WS₂ with Ta on 3.12% of the W sites (5.7×10²⁰ cm⁻³)", "series": ["Dopants on 3.12% of the W sites of 2H-WS₂ (5.7×10²⁰ cm⁻³)", "Ta on W in 2H-WS₂"], "host": {"name": "2H-WS₂", "space_group": "P6_3/mmc", "conventional_vectors_ang": {"a": [3.17, 0.0, 0.0], "b": [-1.585, 2.746, 0.0], "c": [0.0, 0.0, 12.494]}, "about": "Its lattice was relaxed beforehand in our DFT code, with r²SCAN+rVV10. It's the bulk layered crystal, and not a monolayer. Where the cell has several layers, only one holds a dopant.", "conduction_edge_at": "0.53 of the way from Γ to K", "valence_edge_at": "Γ"}, "cell": {"about": "One neutral dopant in a periodic cell with the undoped lattice, so the dopants form an ordered array, all of them substitutional, with no pairs, clusters or compensating defects. It doesn't show whether so much can be dissolved, or how much of it would be active in a real sample. In particular, one neutral dopant can't form a negative DX centre by taking another's electron.", "formula": "W31S64Ta", "nearest_dopants_apart_ang": 12.5, "vectors_ang": [[0.0, 0.0, 12.494], [6.341, 10.983, 0.0], [-6.341, 10.983, 0.0]]}, "structure": {"method": "r²SCAN+rVV10 in VASP 6.6.1 (our patched build), on a k-mesh of 3×3×3, through Γ, with our own optimiser. PBEsol first relaxed 6 starts with no symmetry in a cell of 72 atoms: the dopant on its site, with its neighbours moved out or in, with a bond broken in either of two ways, and shaken. r²SCAN+rVV10 then relaxed the lowest few there, each with the symmetry that it nearly had, and the best once more with no symmetry and a bond stretched. The lowest, and up to three others that might be lower at this concentration, were then relaxed in this cell. A form with less symmetry is taken only if it's lower by about 0.03 eV. In r²SCAN+rVV10, a dopant whose valence differs from the replaced atom's began with a moment, and unless one is given lost it, or was lower without it. A hybrid's own relaxation, which wasn't run, might trap a carrier that this leaves free.", "site": "W site, beside 6 S", "point_group": "-6m2", "keeps_the_site's_symmetry": true, "dopant's_move_ang": 0.0, "bonds_ang": ["S 2.442", "S 2.442", "S 2.442", "S 2.442", "S 2.442", "S 2.442"], "the_replaced_atom's_bonds_ang": ["S 2.409", "S 2.409", "S 2.409", "S 2.409", "S 2.409", "S 2.409"], "atoms_near_the_dopant_ang": ["Ta 0.000 0.000 0.000", "S 0.000 1.865 1.577", "S 0.000 1.865 -1.577", "S 1.615 -0.932 1.577", "S 1.615 -0.932 -1.577", "S -1.615 -0.932 1.577", "S -1.615 -0.932 -1.577", "W -1.589 2.760 0.000", "W 1.595 -2.756 0.000", "W 1.589 2.760 0.000", "W 3.184 -0.003 0.000", "W -1.595 -2.756 0.000", "W -3.184 -0.003 0.000", "S 3.171 1.831 1.561", "S 3.171 1.831 -1.561", "S -3.171 1.831 1.561", "S -3.171 1.831 -1.561", "S 0.000 -3.662 1.561", "S 0.000 -3.662 -1.561"]}, "lattice_strain": {"method": "r²SCAN+rVV10 in VASP 6.6.1 (our patched build): the doped cell's stress, less the undoped cell's and corrected for the plane waves' cutoff and the forces left on its atoms, over the host's stiffness. This is the strain that would free the cell, to first order, averaged over the dopant's orientations. It includes the free carriers' own effect. The bands below are at the undoped lattice, and the gap's further change is the undoped host's under this strain, in r²SCAN+rVV10.", "known_error": "Against measured lattices, for 17 dopants in Si, Ge, diamond, GaAs, GaSb and two oxides, the median error in the strain over the dopants' density was 0.25 Å³, or 9%, with every sign right, which passed our check. In those oxides, Nb's in SrTiO₃ was 1% too large, and Sn's in In₂O₃ 37% too small. It has no layered host.", "mean_linear_strain_percent": -0.06, "by_axis_percent": {"across c": 0.238, "along c": -0.657}, "linear_strain_over_the_dopants'_density_ang3": -1.05, "gap's_further_change_eV": -0.037}, "bands": {"method": "Each method is a self-consistent run in VASP 6.6.1 (our patched build) on the structure above, with a Gaussian smearing of 0.08 eV and no spin–orbit coupling. Our own script unfolds its orbitals by projecting them on the host's Bloch states. A doped cell's band edge is where most of the weight of the host's edge state has gone, so the dopant's own states may lie in the gap beyond it. Where the dopant splits degenerate states, an edge or valley is the mean of those that fold onto one k-point of the cell. Changes are from the same cell with no dopant, and an edge's own shift is against the mean potential at the cores of the host's atoms beyond the dopant's neighbours. A share on an atom is that of the weight within all the atoms' spheres. Carriers count as free where over half of their orbital (or 35%, if that gives a whole number of them) lies on the host's few states nearest the edge, or nearly all on its nearest dozen, and the edge itself holds some. Two filled orbitals that share one such state evenly count as one. The plane waves reach 330 eV, with the PAW files S_GW, Ta_pv and W_sv. The undoped host's Fermi surface for that many carriers comes from fine k-meshes of its primitive cell, in the same method, at 0 K, and gives the rigid bands' values. The unfolded band's shift and slope at one pair of k-points then give the values with the dopant, and those with the same carriers in a uniform background in its place. Those points lie away from the array's Bragg planes, on HSE06's surface for the nearest of 0.5, 1, 2 or 3 carriers in the cell. An ordered array also slows an orbital just by mixing in the host's states that it folds nearby, as a random alloy wouldn't. So the slope is divided by that which the same mixture of up to 14 of the nearest would have in the rigid bands. The Fermi level and the edges keep the array's repulsion between those states, except among nearly level ones, whose mean is taken. The optical mass is ne²/ε₀ωp², with ωp unscreened, so a measured plasma edge lies lower by about √ε∞. It has no enhancement by phonons. None of these functionals has the carriers' dynamical screening, which narrows a real doped crystal's gap, and only the hybrid has part of their exchange. The array folds host states near the valence edge onto each other, and the dopant's self-consistent potential mixes them. The scattering potential is the root-mean-square matrix element between those that first become nearly level, about 0.52 eV from the edge and 0.57 Å⁻¹ apart, times the cell's volume. Where a second band is nearly level at the same wavevector, the mean includes the element with it too, which may be zero by symmetry. In the Born approximation the rate of scattering between them goes as its square. It isn't a mobility, and says nothing of scattering between other states. It's left out where the dopant mixes them strongly with further levels.", "known_error": "The masses missed our check against measured plasma energies: for 10 pairs of host and dopant, HSE06's median error was 32%, and the meta-GGAs' 19 to 34%. In HSE06, Mo in In₂O₃ got no mass, and counts as a miss. P in Ge was within 1%, Sn in In₂O₃ about 10% too light, C in GaAs 45% too heavy, and Nb in SrTiO₃ 65% too light. Two labs' masses for Al in ZnO themselves differ by a factor of 1.8. The rise of the absorption edge, or of the Fermi level over the valence edge, missed our check: for 10 donors in oxides and GaN, HSE06's was always above the measured one, by a median of 0.24 eV, or 82%, and the meta-GGAs' by 0.23 to 0.29 eV. It had the right order in 39 of the 41 pairs of one lab's samples that differ by over 0.05 eV. The gap's narrowing by carriers missed our check: for Si in β-Ga₂O₃ and Zn in GaAs, HSE06 gave only about 12% of that inferred from measurements, and the meta-GGAs about 5%. In our tests on F in ZnO and Al in Si, a cutoff of 620 eV with finer grids moved the meta-GGAs' change of gap, Fermi level and mass by at most 1%. For Al in 54 atoms of Si, a finer k-mesh moved HSE06's by 3%, 1% and under 1%. The array's shape matters. For 147 dopants in two shapes of cell, scaled to one concentration, r²SCAN's change of gap differed by a median of 0.012 eV (28% of it), and for one in ten by over 0.04 eV, or more than its own size. Between two shapes of cell, for 120 donors and acceptors in r²SCAN, the dopant's effect on the Fermi level differed by a median of 0.006 eV (2% of its depth), and for one in ten by over 0.04 eV (9%). Its effect on the mass differed by under 4% of the mass for nine in ten. ", "HSE06, a screened hybrid": {"k_mesh": "2×2×2, shifted off Γ", "spin": "It was run without spin.", "outcome": "Each dopant gives 1 free hole to the host's valence band, or 5.7×10²⁰ cm⁻³.", "undoped_gap_eV": 1.576, "gap_change_eV": -0.088, "conduction_edge": {"shift_eV": 0.031, "weight_kept_percent": 98, "on_the_dopant_percent": 0.5}, "valence_edge": {"shift_eV": 0.119, "weight_kept_percent": 97, "on_the_dopant_percent": 2.8}, "next_valleys": [{"band": "conduction", "at": "0.25 of the way from K to H", "from_the_edge_when_undoped_eV": 0.119, "change_eV": 0.014}], "free_holes": {"with_the_dopant": {"fermi_level_below_the_valence_edge_eV": 0.358, "fermi_level_below_the_conduction_edge_eV": 1.845, "optical_mass_in_electron_masses": 0.679, "unscreened_plasma_energy_eV": 1.08}, "undoped_in_a_uniform_background": {"gap_change_eV": -0.045, "fermi_level_below_the_valence_edge_eV": 0.395, "optical_mass_in_electron_masses": 0.672, "unscreened_plasma_energy_eV": 1.09}, "undoped_with_rigid_bands": {"fermi_level_below_the_valence_edge_eV": 0.382, "optical_mass_in_electron_masses": 0.692, "optical_mass_by_axis": {"across c": 0.658, "along c": 0.772}, "unscreened_plasma_energy_eV": 1.07, "states_at_the_fermi_level_per_eV_cm3": 2.5e+21}}, "band_at_the_fermi_surface": {"slope_over_the_undoped_band's": 1.02, "with_only_the_seven_nearest_put_down_to_the_array": 0.97, "with_the_array's_own_slowing": 0.84, "weight_kept_percent": 83, "on_the_dopant_percent": 5.6, "mostly_in_its_shell": "d", "on_the_replaced_atom_when_undoped_percent": 2.1}, "scattering_potential_for_holes_eV_ang3": 110.0}, "r²SCAN, a meta-GGA": {"k_mesh": "4×4×4, shifted off Γ", "spin": "It was run without spin.", "outcome": "Each dopant gives 1 free hole to the host's valence band, or 5.7×10²⁰ cm⁻³.", "undoped_gap_eV": 1.149, "gap_change_eV": -0.036, "conduction_edge": {"shift_eV": 0.029, "weight_kept_percent": 98, "on_the_dopant_percent": 0.5}, "valence_edge": {"shift_eV": 0.065, "weight_kept_percent": 97, "on_the_dopant_percent": 2.7}, "next_valleys": [{"band": "conduction", "at": "0.25 of the way from K to H", "from_the_edge_when_undoped_eV": 0.168, "change_eV": 0.011}], "free_holes": {"with_the_dopant": {"fermi_level_below_the_valence_edge_eV": 0.325, "fermi_level_below_the_conduction_edge_eV": 1.439, "optical_mass_in_electron_masses": 0.756, "unscreened_plasma_energy_eV": 1.02}, "undoped_in_a_uniform_background": {"gap_change_eV": 0.007, "fermi_level_below_the_valence_edge_eV": 0.356, "optical_mass_in_electron_masses": 0.743, "unscreened_plasma_energy_eV": 1.03}, "undoped_with_rigid_bands": {"fermi_level_below_the_valence_edge_eV": 0.357, "optical_mass_in_electron_masses": 0.741, "optical_mass_by_axis": {"across c": 0.703, "along c": 0.83}, "unscreened_plasma_energy_eV": 1.03, "states_at_the_fermi_level_per_eV_cm3": 2.6e+21}, "rigid_bands'_change_with_spin_orbit_coupling": {"fermi_level's_depth_eV": -0.001, "optical_mass_percent": 1}}, "band_at_the_fermi_surface": {"slope_over_the_undoped_band's": 0.98, "with_only_the_seven_nearest_put_down_to_the_array": 0.94, "with_the_array's_own_slowing": 0.82, "weight_kept_percent": 84, "on_the_dopant_percent": 5.3, "mostly_in_its_shell": "d", "on_the_replaced_atom_when_undoped_percent": 2.1}, "scattering_potential_for_holes_eV_ang3": 94.0}, "TASK, a meta-GGA made for band gaps": {"k_mesh": "4×4×4, shifted off Γ", "spin": "It was run without spin.", "outcome": "Each dopant gives 1 free hole to the host's valence band, or 5.7×10²⁰ cm⁻³.", "undoped_gap_eV": 1.374, "gap_change_eV": -0.048, "conduction_edge": {"shift_eV": 0.027, "weight_kept_percent": 97, "on_the_dopant_percent": 0.4}, "valence_edge": {"shift_eV": 0.074, "weight_kept_percent": 97, "on_the_dopant_percent": 2.8}, "next_valleys": [{"band": "conduction", "at": "0.25 of the way from K to H", "from_the_edge_when_undoped_eV": 0.022, "change_eV": 0.02}], "free_holes": {"with_the_dopant": {"fermi_level_below_the_valence_edge_eV": 0.336, "fermi_level_below_the_conduction_edge_eV": 1.662, "optical_mass_in_electron_masses": 0.726, "unscreened_plasma_energy_eV": 1.04}, "undoped_in_a_uniform_background": {"gap_change_eV": 0.004, "fermi_level_below_the_valence_edge_eV": 0.371, "optical_mass_in_electron_masses": 0.717, "unscreened_plasma_energy_eV": 1.05}, "undoped_with_rigid_bands": {"fermi_level_below_the_valence_edge_eV": 0.371, "optical_mass_in_electron_masses": 0.717, "optical_mass_by_axis": {"across c": 0.675}, "unscreened_plasma_energy_eV": 1.05, "states_at_the_fermi_level_per_eV_cm3": 2.5e+21}}, "band_at_the_fermi_surface": {"slope_over_the_undoped_band's": 0.99, "with_only_the_seven_nearest_put_down_to_the_array": 0.95, "with_the_array's_own_slowing": 0.81, "weight_kept_percent": 82, "on_the_dopant_percent": 5.5, "mostly_in_its_shell": "d", "on_the_replaced_atom_when_undoped_percent": 2.1}, "scattering_potential_for_holes_eV_ang3": 100.0}, "LAK, a meta-GGA made for gaps and bonding": {"k_mesh": "4×4×4, shifted off Γ", "spin": "It was run without spin.", "outcome": "Each dopant gives 1 free hole to the host's valence band, or 5.7×10²⁰ cm⁻³.", "undoped_gap_eV": 1.193, "gap_change_eV": -0.041, "conduction_edge": {"shift_eV": 0.03, "weight_kept_percent": 98, "on_the_dopant_percent": 0.4}, "valence_edge": {"shift_eV": 0.071, "weight_kept_percent": 97, "on_the_dopant_percent": 2.7}, "next_valleys": [{"band": "conduction", "at": "0.25 of the way from K to H", "from_the_edge_when_undoped_eV": 0.163, "change_eV": 0.014}], "free_holes": {"with_the_dopant": {"fermi_level_below_the_valence_edge_eV": 0.335, "fermi_level_below_the_conduction_edge_eV": 1.487, "optical_mass_in_electron_masses": 0.734, "unscreened_plasma_energy_eV": 1.04}, "undoped_in_a_uniform_background": {"gap_change_eV": 0.003, "fermi_level_below_the_valence_edge_eV": 0.368, "optical_mass_in_electron_masses": 0.721, "unscreened_plasma_energy_eV": 1.05}, "undoped_with_rigid_bands": {"fermi_level_below_the_valence_edge_eV": 0.368, "optical_mass_in_electron_masses": 0.72, "optical_mass_by_axis": {"across c": 0.689, "along c": 0.792}, "unscreened_plasma_energy_eV": 1.05, "states_at_the_fermi_level_per_eV_cm3": 2.6e+21}}, "band_at_the_fermi_surface": {"slope_over_the_undoped_band's": 0.98, "with_only_the_seven_nearest_put_down_to_the_array": 0.94, "with_the_array's_own_slowing": 0.82, "weight_kept_percent": 84, "on_the_dopant_percent": 5.3, "mostly_in_its_shell": "d", "on_the_replaced_atom_when_undoped_percent": 2.1}, "scattering_potential_for_holes_eV_ang3": 97.0}}, "run_times": ["PBEsol relaxation of a doped cell in VASP, 6 runs (72 atoms): 400 to 1,192 s each on 16 vCPUs (AMD EPYC, Intel Xeon).", "r²SCAN+rVV10 relaxation of a doped cell in VASP, 4 runs (72 to 96 atoms): 761 to 2,496 s each on 32 vCPUs (AMD EPYC, Intel Xeon).", "r²SCAN bands of the doped cell in VASP (96 atoms): 936 s on 32 vCPUs (AMD EPYC).", "r²SCAN+rVV10 stress of the doped cell in VASP (96 atoms): 1,545 s on 32 vCPUs (AMD EPYC).", "r²SCAN+rVV10 stress of the undoped cell in VASP (96 atoms): 2,133 s on 32 vCPUs (AMD EPYC).", "r²SCAN bands of the undoped cell in VASP (96 atoms): 1,157 s on 32 vCPUs (Intel Xeon).", "r²SCAN bands of the undoped cell with carriers in a uniform background in VASP (96 atoms): 1,119 s on 32 vCPUs (AMD EPYC).", "TASK bands of the doped cell in VASP (96 atoms): 1,133 s on 32 vCPUs (AMD EPYC).", "TASK bands of the undoped cell in VASP (96 atoms): 882 s on 32 vCPUs (AMD EPYC).", "TASK bands of the undoped cell with carriers in a uniform background in VASP (96 atoms): 948 s on 32 vCPUs (AMD EPYC).", "LAK bands of the doped cell in VASP (96 atoms): 1,339 s on 32 vCPUs (Intel Xeon).", "LAK bands of the undoped cell in VASP (96 atoms): 784 s on 32 vCPUs (Intel Xeon).", "LAK bands of the undoped cell with carriers in a uniform background in VASP (96 atoms): 858 s on 32 vCPUs (AMD EPYC).", "HSE06 bands of the doped cell in VASP (96 atoms): 12,831 s on 32 vCPUs (AMD EPYC).", "HSE06 bands of the undoped cell in VASP (96 atoms): 10,713 s on 32 vCPUs (Intel Xeon).", "HSE06 bands of the undoped cell with carriers in a uniform background in VASP (96 atoms): 14,521 s on 32 vCPUs (Intel Xeon)."]}